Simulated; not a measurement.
{"material": "V₂C on 3C-SiC(110)", "family": "contacts to silicon carbide", "design": {"semiconductor": "3C-SiC", "face": "(110)", "contact": "V2C"}, "name": "V₂C on 3C-SiC(110)", "semiconductor": "3C-SiC", "semiconductor_face": "(110)", "contact": "V2C", "contact_structure": "relaxed from COD 1533881", "contact_space_group": "Pbcn", "spin": "none, so any magnetic order is left out", "terminating_element": null, "segregated_element": null, "method": "Periodic cells of alternating semiconductor and contact, each with two interfaces and its own orientation of the contact, which takes the strain. The learned potential PET-MAD chose each cell's endings and arrangement. Our DFT code then relaxed all but the semiconductor's middle in r²SCAN (PAW, 480 eV). A barrier joins r²SCAN's Fermi level to the bulk's HSE06 band edges through the electrostatic potential in that middle, with spin–orbit coupling in the valence edge. It and the interface energy are means of the cell's two interfaces. The interface energy is against the bulk semiconductor and the strained contact, whose strain energy is the learned potential's, at the chemical potentials given, which are in the middle of any range that is left free, and against the pure element for any added atoms. That with no reservoir has each cell at the potentials that favour it least, of those that the two crystals allow. A relaxation has settled once its forces are under 0.12 eV/Å and the next step promises under 0.03 eV, or once they are under 0.35 eV/Å and two steps have gained under 0.03 eV.", "check_against_measurements": {"summary": "This method failed its comparison with measurements on such contacts. Against 8 published barriers of cleanly laid or reacted contacts on bare 6H-SiC, it was 0.39 eV off (root mean square), and 0.18 eV too high on average. Seven more, on oxygen-covered 3C-SiC, were 0.71 eV too low. Over all 15, the difference between two contacts was 0.51 eV off, which is worse than the 0.41 eV of predicting none, and had the right sign in only 12 of 23 pairs that differ by 0.2 eV or more. Most compounds, and interface energies, are unchecked. The calculated gaps are 0.11 to 0.14 eV under the measured ones in Hara's thesis (Kyoto University). So these values are this method's, and aren't known to be a real contact's.", "properties": {}}, "notes": ["with one cell, the barrier is that of the arrangement found, and another search could give a different one", "every interface is clean and at 0 K; the search lets the outer 3 to 4 Å of each crystal mix, which for a reactive metal can take up most or all of the contact, as that may be only 11 Å thick", "the search is short and can miss the lowest arrangement, and the barriers have no image lowering or band bending", "the k-mesh is shifted to leave out the zone's centre, so states at a band's very edge aren't sampled; a negative barrier means that the Fermi level lies in the band, and its size is rough", "VASP supplied the band edges' small steps from the k-mesh to the true extrema, and the spin–orbit shift"], "electron_barrier_eV": 0.5, "hole_barrier_eV": 1.72, "hse06_band_gap_eV": 2.22, "interface_energy_J_per_m2": 2.42, "interface_energy_with_no_reservoir_J_per_m2": 2.49, "values_are": "means over the cells", "cells_without_a_result": 0, "barrier_standard_error_eV": 0.27, "barrier_standard_error_is": "from the 0.27 eV by which such a contact's cells usually scatter", "chemical_potentials_against_the_elements_eV": {"Si": -0.36, "C": -0.36, "V": -0.72}, "cells": [{"contact_face": "(110)", "contact_strains_percent": [6.6, 3.3], "area_angstrom2": 40.2, "formula": "C51Si38V28", "electron_barrier_eV": 0.5, "hole_barrier_eV": 1.72, "interface_energy_J_per_m2": 2.42, "k_mesh": [6, 4, 1], "largest_force_eV_per_angstrom": 0.101, "relaxation_settled": true, "thickest_mixed_layer_angstrom": 0.3, "contact_atoms": 40, "contact_atoms_over_3.6_angstrom_from_the_semiconductors": 17, "structure_from_the_learned_potential": {"lattice_angstrom": [[3.079, 4.354, 0.0], [-6.157, 4.354, 0.0], [0.535, -3.384, 31.411]], "species": ["C", "V", "C", "V", "C", "V", "V", "C", "V", "V", "C", "V", "V", "Si", "C", "C", "Si", "Si", "C", "C", "Si", "C", "Si", "C", "Si", "Si", "C", "Si", "C", "Si", "C", "Si", "C", "Si", "C", "Si", "C", "Si", "C", "Si", "C", "Si", "C", "Si", "C", "Si", "C", "Si", "C", "Si", "C", "Si", "C", "Si", "C", "Si", "C", "Si", "C", "Si", "C", "Si", "C", "Si", "C", "Si", "C", "Si", "C", "Si", "C", "Si", "C", "Si", "Si", "C", "Si", "C", "C", "Si", "C", "C", "Si", "C", "Si", "Si", "Si", "C", "C", "V", "V", "V", "V", "V", "V", "C", "C", "C", "C", "V", "V", "V", "V", "V", "V", "V", "V", "C", "C", "C", "C", "V", "V", "V", "V", "V", "V"], "cartesian_positions_angstrom": [[-0.653, 4.477, -12.323], [-2.713, 4.962, -12.163], [-3.749, 6.751, -12.291], [1.387, 4.212, -12.222], [-4.327, 3.864, -11.38], [-0.308, 6.273, -11.311], [-5.341, 5.733, -11.356], [-1.264, 1.672, -11.198], [-2.87, 7.241, -10.587], [-0.885, 3.645, -10.51], [-1.846, 5.495, -10.114], [-3.55, 4.524, -9.756], [1.553, 4.529, -9.792], [-4.645, 6.512, -8.557], [0.019, 3.335, -8.53], [-3.121, 7.654, -8.489], [-1.592, 6.502, -8.476], [-1.513, 2.231, -8.349], [-3.094, 3.176, -8.389], [-1.521, 1.073, -6.881], [-3.07, 8.7, -6.952], [-4.622, 5.434, -6.953], [-0.004, 4.364, -6.949], [-1.563, 5.421, -6.935], [-3.093, 4.337, -6.902], [-1.546, 6.525, -5.386], [-3.083, 3.254, -5.374], [-4.617, 6.534, -5.4], [-3.076, 7.618, -5.402], [-1.533, 2.183, -5.365], [0.001, 3.272, -5.403], [-3.079, 4.354, -3.848], [-1.539, 5.442, -3.848], [-6.157, 4.354, -3.848], [-4.618, 5.442, -3.848], [0.0, 4.354, -3.848], [-1.539, 1.088, -3.848], [-1.539, 6.531, -2.309], [-3.079, 3.265, -2.309], [-4.618, 6.531, -2.309], [-3.079, 7.619, -2.309], [-1.539, 2.177, -2.309], [0.0, 3.265, -2.309], [-3.079, 4.354, -0.77], [-1.539, 5.442, -0.77], [-6.157, 4.354, -0.77], [-4.618, 5.442, -0.77], [0.0, 4.354, -0.77], [-1.539, 1.088, -0.77], [-1.539, 6.531, 0.77], [-3.079, 3.265, 0.77], [-4.618, 6.531, 0.77], [-3.079, 7.619, 0.77], [-1.539, 2.177, 0.77], [0.0, 3.265, 0.77], [-3.079, 4.354, 2.309], [-1.539, 5.442, 2.309], [-6.157, 4.354, 2.309], [-4.618, 5.442, 2.309], [0.0, 4.354, 2.309], [-1.539, 1.088, 2.309], [-1.539, 6.531, 3.848], [-3.079, 3.265, 3.848], [-4.618, 6.531, 3.848], [-3.079, 7.619, 3.848], [-1.539, 2.177, 3.848], [0.0, 3.265, 3.848], [-3.08, 4.353, 5.388], [-1.539, 5.438, 5.385], [-6.161, 4.354, 5.38], [-4.617, 5.436, 5.387], [0.006, 4.351, 5.396], [-1.54, 1.093, 5.397], [-1.53, 6.52, 6.92], [1.534, 2.163, 6.922], [-3.079, 7.611, 6.925], [-1.549, 2.189, 6.948], [-3.092, 3.267, 6.938], [0.016, 3.248, 6.94], [-0.085, 0.085, 8.394], [-1.489, 5.345, 8.399], [-1.58, 1.163, 8.495], [-3.072, 4.336, 8.481], [-4.585, 5.446, 8.496], [0.076, 4.309, 8.501], [-4.243, 6.682, 9.963], [-1.347, 6.231, 9.996], [-3.27, 3.422, 10.132], [0.255, 3.288, 10.142], [-1.54, 2.424, 10.268], [-5.266, 4.061, 10.576], [1.231, 4.567, 11.366], [-2.99, 5.226, 11.558], [0.503, 1.903, 12.119], [-0.538, 6.896, 12.199], [-1.567, 2.122, 12.236], [-4.649, 4.385, 12.421], [0.959, 3.646, 13.118], [-2.077, 5.848, 13.182], [-3.091, 7.679, 13.201], [-1.121, 3.948, 13.223], [1.345, 5.484, 13.952], [-3.73, 4.907, 14.059], [-1.178, 6.338, 14.886], [0.803, 2.624, 14.869], [-1.816, 3.504, 15.658], [-2.906, 8.517, 15.716], [-3.891, 3.83, 15.75], [-0.816, 1.642, 15.711], [1.688, 3.148, 16.605], [-1.382, 5.316, 16.575], [-3.45, 5.656, 16.62], [0.706, 4.977, 16.596], [-1.01, 7.148, 17.439], [0.064, 2.192, 17.432], [-3.615, 7.943, 18.394], [-1.546, 4.34, 18.312]]}, "structure_relaxed_in_r2scan": {"lattice_angstrom": [[3.079, 4.354, 0.0], [-6.157, 4.354, 0.0], [0.49, -3.353, 31.413]], "species": ["C", "V", "C", "V", "C", "V", "V", "C", "V", "V", "C", "V", "V", "Si", "C", "C", "Si", "Si", "C", "C", "Si", "C", "Si", "C", "Si", "Si", "C", "Si", "C", "Si", "C", "Si", "C", "Si", "C", "Si", "C", "Si", "C", "Si", "C", "Si", "C", "Si", "C", "Si", "C", "Si", "C", "Si", "C", "Si", "C", "Si", "C", "Si", "C", "Si", "C", "Si", "C", "Si", "C", "Si", "C", "Si", "C", "Si", "C", "Si", "C", "Si", "C", "Si", "Si", "C", "Si", "C", "C", "Si", "C", "C", "Si", "C", "Si", "Si", "Si", "C", "C", "V", "V", "V", "V", "V", "V", "C", "C", "C", "C", "V", "V", "V", "V", "V", "V", "V", "V", "C", "C", "C", "C", "V", "V", "V", "V", "V", "V"], "cartesian_positions_angstrom": [[-0.683, 4.419, -12.317], [-2.742, 4.894, -12.191], [-3.75, 6.692, -12.279], [1.37, 4.134, -12.266], [-4.344, 3.806, -11.404], [-0.307, 6.255, -11.357], [-5.388, 5.642, -11.416], [-1.28, 1.616, -11.306], [-2.862, 7.192, -10.59], [-0.887, 3.558, -10.518], [-1.797, 5.452, -10.122], [-3.456, 4.461, -9.793], [1.565, 4.597, -9.89], [-4.647, 6.512, -8.578], [0.038, 3.337, -8.524], [-3.126, 7.659, -8.504], [-1.587, 6.515, -8.457], [-1.51, 2.212, -8.364], [-3.099, 3.166, -8.358], [-1.522, 1.086, -6.859], [-3.084, 8.706, -6.959], [-4.628, 5.431, -6.961], [0.009, 4.373, -6.961], [-1.564, 5.419, -6.935], [-3.099, 4.339, -6.899], [-1.546, 6.526, -5.389], [-3.085, 3.258, -5.368], [-4.622, 6.538, -5.408], [-3.076, 7.617, -5.402], [-1.533, 2.189, -5.361], [-0.001, 3.28, -5.402], [-3.079, 4.354, -3.848], [-1.539, 5.442, -3.848], [-6.157, 4.354, -3.848], [-4.618, 5.442, -3.848], [0.0, 4.354, -3.848], [-1.539, 1.088, -3.848], [-1.539, 6.531, -2.309], [-3.079, 3.265, -2.309], [-4.618, 6.531, -2.309], [-3.079, 7.619, -2.309], [-1.539, 2.177, -2.309], [0.0, 3.265, -2.309], [-3.079, 4.354, -0.77], [-1.539, 5.442, -0.77], [-6.157, 4.354, -0.77], [-4.618, 5.442, -0.77], [0.0, 4.354, -0.77], [-1.539, 1.088, -0.77], [-1.539, 6.531, 0.77], [-3.079, 3.265, 0.77], [-4.618, 6.531, 0.77], [-3.079, 7.619, 0.77], [-1.539, 2.177, 0.77], [0.0, 3.265, 0.77], [-3.079, 4.354, 2.309], [-1.539, 5.442, 2.309], [-6.157, 4.354, 2.309], [-4.618, 5.442, 2.309], [0.0, 4.354, 2.309], [-1.539, 1.088, 2.309], [-1.539, 6.531, 3.848], [-3.079, 3.265, 3.848], [-4.618, 6.531, 3.848], [-3.079, 7.619, 3.848], [-1.539, 2.177, 3.848], [0.0, 3.265, 3.848], [-3.077, 4.357, 5.39], [-1.536, 5.443, 5.387], [-6.157, 4.357, 5.379], [-4.614, 5.44, 5.387], [0.01, 4.358, 5.393], [-1.534, 1.098, 5.394], [-1.519, 6.527, 6.926], [1.539, 2.178, 6.917], [-3.069, 7.617, 6.921], [-1.538, 2.206, 6.941], [-3.083, 3.278, 6.939], [0.023, 3.262, 6.931], [-0.063, 0.076, 8.401], [-1.479, 5.364, 8.414], [-1.552, 1.161, 8.475], [-3.06, 4.349, 8.491], [-4.571, 5.471, 8.498], [0.086, 4.335, 8.49], [-4.262, 6.68, 9.994], [-1.355, 6.264, 10.006], [-3.239, 3.432, 10.129], [0.249, 3.307, 10.104], [-1.513, 2.409, 10.269], [-5.312, 4.045, 10.6], [1.166, 4.557, 11.408], [-3.011, 5.167, 11.569], [0.522, 1.774, 12.195], [-0.539, 6.831, 12.231], [-1.55, 2.085, 12.274], [-4.647, 4.297, 12.442], [0.958, 3.593, 13.129], [-2.089, 5.786, 13.193], [-3.121, 7.602, 13.236], [-1.098, 3.9, 13.234], [1.31, 5.425, 13.972], [-3.733, 4.885, 14.059], [-1.181, 6.307, 14.884], [0.77, 2.556, 14.872], [-1.855, 3.46, 15.668], [-2.934, 8.477, 15.7], [-3.923, 3.794, 15.76], [-0.854, 1.603, 15.727], [1.635, 3.121, 16.585], [-1.428, 5.287, 16.568], [-3.496, 5.632, 16.619], [0.655, 4.957, 16.603], [-1.09, 7.12, 17.452], [0.012, 2.174, 17.452], [-3.653, 7.936, 18.355], [-1.592, 4.293, 18.297]]}}], "notes_on_the_results": {"notes": ["the search could add or remove atoms at the chemical potentials given, as if from a reservoir, and the interface energy includes what that gained; had the two crystals been their only source, with pure elements left over, the same cells would give 2.49 J/m², or less if those elements reacted in turn"]}, "run_times": ["structure search with the learned potential PET-MAD (117 atoms): 549 s on 16 vCPUs (Intel Xeon).", "r²SCAN relaxation in our DFT code (117 atoms): 146 s on 16 vCPUs (Intel Xeon).", "r²SCAN single point in our DFT code (117 atoms): 311 s on 16 vCPUs (Intel Xeon)."]}